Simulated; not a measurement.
{"material": "amorphous Nb₀.₅Y₀.₅O₁.₇₁N₀.₁₉ on AlGaAs₂", "family": "amorphous insulators on silicon, germanium and other cubic channels", "design": {"channel": "AlGaAs2", "host": "Y", "guest": "Nb", "share": 0.5, "nitrogen": 0.1}, "what": "one cell of amorphous Nb₀.₅Y₀.₅O₁.₇₁N₀.₁₉", "formula": "Nb17Y17N6O59", "method": "Quenched from the melt with the learned potential PET-MAD, which also gave the vibrations, and relaxed with its cell in r²SCAN (our DFT code). The gap with vibrations is from one snapshot, so its difference from the gap at rest is noisy. A gap is at Γ. It passes over one filled level for every 20 anions, and up to as many empty ones that are spread over fewer than ten atoms. The optical permittivity is from r²SCAN in VASP.", "check_against_measurements": {"summary": "This method failed its check, against internal photoemission from one group on 12 channels and photoemission from seven groups on silicon. Between channels, a change in the insulator's conduction edge over the channel's valence edge was 0.68 eV off (root mean square), where 0.5 was allowed and predicting no change gives 0.70. A change of insulator was 0.69 eV off for electrons, against 0.64, and 0.87 for holes, against 0.92. Without silica, both were about twice as far off as predicting no change. Against internal photoemission, the conduction edges of insulators other than silica lay 0.5 eV too low on silicon, on average, and 0.5 eV too high on germanium. Barriers for holes were 0.7 eV too high on average, and Al₂O₃'s and HfO₂'s on silicon 0.9 to 2.3 eV too high. Nine of the alloy channels weren't compared, SiGe among them. The channel's gap, which the barrier for electrons subtracts, is unchecked, as are the density, the permittivity and the bonds.", "properties": {}}, "caveats": ["By our own rule, a cell is partly crystallised if its cations' strongest Bragg peak is over half a perfect crystal's. Glassy ones have 0.15 to 0.4 of it, and some lie between.", "The hybrid's gaps of these glasses can miss those of real films by about 2 eV either way. Silica's is 9.9 eV against a measured 8.9 (Afanas'ev and Stesmans, 2000)."], "quench_ps": 13.8, "partly_crystallised": false, "gap_ev": {"r2scan": 3.267, "hse06": 4.214, "dielectric_dependent_pbe0": 4.776, "dielectric_dependent_pbe0_with_vibrations": 4.567}, "cations": {"Nb": {"anions_around": 5.471, "median_bond_angstrom": 1.969}, "Y": {"anions_around": 6.765, "median_bond_angstrom": 2.317}}, "largest_force_left_ev_angstrom": 0.045, "structure_from_learned_potential": {"lattice_angstrom": [[11.363, 0.0, 0.0], [0.0, 11.363, 0.0], [0.0, 0.0, 11.363]], "sites_fractional": [["O", 0.5619, 0.8235, 0.4803], ["Nb", 0.3323, 0.2954, 0.6272], ["Nb", 0.2382, 0.9771, 0.2509], ["Nb", 0.2961, 0.5054, 0.0746], ["O", 0.7842, 0.7324, 0.9466], ["O", 0.7927, 0.8862, 0.1306], ["O", 0.2004, 0.3673, 0.0632], ["Nb", 0.6673, 0.8006, 0.0787], ["Nb", 0.6649, 0.6139, 0.8593], ["Y", 0.0625, 0.3221, 0.918], ["O", 0.9485, 0.4421, 0.0435], ["O", 0.8727, 0.2908, 0.8574], ["Nb", 0.4645, 0.2729, 0.9261], ["Y", 0.112, 0.6669, 0.3097], ["O", 0.1083, 0.4752, 0.817], ["O", 0.733, 0.4885, 0.995], ["O", 0.1605, 0.2749, 0.6051], ["O", 0.5829, 0.4952, 0.7882], ["Y", 0.286, 0.5509, 0.7562], ["N", 0.8451, 0.0383, 0.9301], ["Y", 0.6606, 0.9245, 0.3423], ["Nb", 0.8862, 0.5937, 0.0296], ["O", 0.2698, 0.6553, 0.4125], ["O", 0.6223, 0.2686, 0.8947], ["N", 0.3345, 0.4501, 0.5924], ["O", 0.2759, 0.9466, 0.4224], ["O", 0.7145, 0.3631, 0.5644], ["O", 0.9563, 0.6519, 0.1748], ["O", 0.3213, 0.0955, 0.6273], ["Nb", 0.6329, 0.461, 0.4602], ["N", 0.9665, 0.2714, 0.3709], ["O", 0.1395, 0.6419, 0.6695], ["Y", 0.5979, 0.5102, 0.1439], ["O", 0.5192, 0.2374, 0.6213], ["O", 0.4496, 0.1909, 0.0758], ["O", 0.7525, 0.1679, 0.6897], ["O", 0.5169, 0.3862, 0.3735], ["Nb", 0.5322, 0.7453, 0.6148], ["O", 0.8184, 0.5485, 0.8047], ["O", 0.6473, 0.7321, 0.7362], ["N", 0.7183, 0.5226, 0.3359], ["O", 0.9981, 0.6594, 0.9197], ["Y", 0.0923, 0.2816, 0.2173], ["O", 0.8009, 0.781, 0.3909], ["O", 0.4164, 0.0836, 0.8871], ["O", 0.3311, 0.8523, 0.8872], ["Nb", 0.8329, 0.6409, 0.3093], ["O", 0.0551, 0.8928, 0.9887], ["O", 0.5873, 0.7881, 0.2177], ["Nb", 0.8812, 0.1339, 0.4022], ["O", 0.9295, 0.7398, 0.6959], ["N", 0.3353, 0.9347, 0.1156], ["Y", 0.116, 0.0851, 0.6415], ["O", 0.5738, 0.658, 0.9939], ["O", 0.5741, 0.9097, 0.984], ["O", 0.5737, 0.035, 0.188], ["O", 0.1653, 0.4303, 0.3345], ["O", 0.1973, 0.6198, 0.1382], ["O", 0.7618, 0.0205, 0.5027], ["Nb", 0.9932, 0.5853, 0.7395], ["O", 0.4043, 0.5131, 0.2015], ["O", 0.1215, 0.0859, 0.2129], ["O", 0.9991, 0.0476, 0.4891], ["O", 0.3053, 0.6044, 0.943], ["O", 0.3541, 0.1088, 0.2886], ["Y", 0.7943, 0.3008, 0.039], ["Y", 0.7319, 0.3712, 0.7528], ["Y", 0.9537, 0.0149, 0.1027], ["Y", 0.5419, 0.2123, 0.2643], ["O", 0.7504, 0.6433, 0.1484], ["Nb", 0.6502, 0.1658, 0.5488], ["Y", 0.2221, 0.7794, 0.5506], ["O", 0.9557, 0.5688, 0.3915], ["Nb", 0.8842, 0.1191, 0.8001], ["O", 0.9443, 0.4732, 0.6341], ["Nb", 0.3583, 0.9604, 0.7746], ["O", 0.059, 0.7913, 0.4592], ["Nb", 0.3764, 0.086, 0.4602], ["O", 0.939, 0.9822, 0.7093], ["O", 0.379, 0.6995, 0.6536], ["Y", 0.2072, 0.7864, 0.0264], ["N", 0.5383, 0.0703, 0.4443], ["O", 0.9706, 0.215, 0.0799], ["O", 0.4819, 0.9062, 0.6881], ["O", 0.652, 0.3255, 0.161], ["O", 0.7132, 0.2172, 0.4007], ["O", 0.567, 0.5885, 0.5387], ["Y", 0.91, 0.8676, 0.5418], ["O", 0.1469, 0.8419, 0.2199], ["O", 0.346, 0.2517, 0.4551], ["O", 0.4488, 0.416, 0.0019], ["Y", 0.9217, 0.8461, 0.861], ["Y", 0.339, 0.4811, 0.3932], ["Nb", 0.4682, 0.0143, 0.0577], ["O", 0.8524, 0.0524, 0.2681], ["O", 0.2099, 0.9213, 0.6982], ["O", 0.0542, 0.1596, 0.8088], ["O", 0.3492, 0.3122, 0.8044], ["Y", 0.0465, 0.4022, 0.4873]]}, "structure_after_r2scan": {"lattice_angstrom": [[11.431, 0.001, -0.252], [0.001, 11.174, 0.099], [-0.252, 0.099, 11.3]], "sites_fractional": [["O", 0.5503, 0.805, 0.4719], ["Nb", 0.2895, 0.3017, 0.626], ["Nb", 0.2437, 0.0027, 0.2675], ["Nb", 0.2946, 0.5267, 0.0795], ["O", 0.7854, 0.7274, 0.9555], ["O", 0.7908, 0.8835, 0.156], ["O", 0.2057, 0.3836, 0.0605], ["Nb", 0.6731, 0.7988, 0.0771], ["Nb", 0.6654, 0.6065, 0.8572], ["Y", 0.072, 0.3076, 0.919], ["O", 0.9543, 0.4255, 0.0815], ["O", 0.8792, 0.2822, 0.8678], ["Nb", 0.4676, 0.2836, 0.92], ["Y", 0.1173, 0.6995, 0.3097], ["O", 0.102, 0.4657, 0.814], ["O", 0.7469, 0.4823, 0.9907], ["O", 0.1337, 0.2572, 0.5802], ["O", 0.5778, 0.4844, 0.7961], ["Y", 0.2744, 0.544, 0.7673], ["N", 0.8553, 0.0239, 0.9338], ["Y", 0.6447, 0.9088, 0.3337], ["Nb", 0.8893, 0.5788, 0.0441], ["O", 0.278, 0.6774, 0.413], ["O", 0.6241, 0.2666, 0.8995], ["N", 0.2603, 0.4552, 0.5778], ["O", 0.2947, 0.9621, 0.4356], ["O", 0.6387, 0.3236, 0.5928], ["O", 0.9579, 0.6538, 0.1821], ["O", 0.3043, 0.1038, 0.6395], ["Nb", 0.6315, 0.4241, 0.453], ["N", 0.967, 0.3051, 0.3573], ["O", 0.1309, 0.65, 0.681], ["Y", 0.5959, 0.5011, 0.1394], ["O", 0.5241, 0.1051, 0.6274], ["O", 0.4413, 0.191, 0.0628], ["O", 0.7672, 0.1571, 0.6932], ["O", 0.5209, 0.3873, 0.3358], ["Nb", 0.5253, 0.7115, 0.6], ["O", 0.8074, 0.5423, 0.785], ["O", 0.6388, 0.7233, 0.724], ["N", 0.7474, 0.5058, 0.3762], ["O", 0.984, 0.6354, 0.9195], ["Y", 0.095, 0.3086, 0.2107], ["O", 0.797, 0.776, 0.393], ["O", 0.4295, 0.1035, 0.8684], ["O", 0.3581, 0.8967, 0.9113], ["Nb", 0.8379, 0.6343, 0.3201], ["O", 0.0596, 0.886, 0.9841], ["O", 0.5836, 0.7711, 0.2059], ["Nb", 0.8795, 0.1723, 0.3762], ["O", 0.9184, 0.7344, 0.6907], ["N", 0.3321, 0.964, 0.1311], ["Y", 0.1041, 0.0689, 0.6298], ["O", 0.5796, 0.6491, 0.9901], ["O", 0.5821, 0.9063, 0.9783], ["O", 0.5667, 0.026, 0.1693], ["O", 0.1819, 0.4455, 0.3257], ["O", 0.2009, 0.6454, 0.142], ["O", 0.7518, 0.0008, 0.4991], ["Nb", 0.9835, 0.5781, 0.7367], ["O", 0.4088, 0.5383, 0.2013], ["O", 0.1229, 0.1098, 0.2392], ["O", 0.9744, 0.0658, 0.4749], ["O", 0.3018, 0.6264, 0.9446], ["O", 0.3486, 0.1457, 0.3133], ["Y", 0.81, 0.2741, 0.0561], ["Y", 0.732, 0.3593, 0.7602], ["Y", 0.9716, 0.0059, 0.1141], ["Y", 0.5355, 0.203, 0.2439], ["O", 0.7532, 0.6237, 0.1607], ["Nb", 0.6623, 0.1332, 0.551], ["Y", 0.2342, 0.7814, 0.568], ["O", 0.9793, 0.596, 0.4034], ["Nb", 0.8957, 0.1113, 0.8067], ["O", 0.9413, 0.4666, 0.6258], ["Nb", 0.3633, 0.9744, 0.7591], ["O", 0.0742, 0.8252, 0.4719], ["Nb", 0.4042, 0.096, 0.4781], ["O", 0.9425, 0.9752, 0.708], ["O", 0.3806, 0.6614, 0.6545], ["Y", 0.2241, 0.8136, 0.0326], ["N", 0.5499, 0.0775, 0.4107], ["O", 0.0018, 0.1991, 0.0635], ["O", 0.4389, 0.8768, 0.6603], ["O", 0.6587, 0.3176, 0.1541], ["O", 0.7247, 0.2404, 0.4175], ["O", 0.5428, 0.5549, 0.517], ["Y", 0.9069, 0.8667, 0.5378], ["O", 0.1351, 0.8766, 0.2193], ["O", 0.3887, 0.2716, 0.4983], ["O", 0.4453, 0.4235, 0.004], ["Y", 0.9219, 0.8349, 0.8614], ["Y", 0.3507, 0.5013, 0.3984], ["Nb", 0.4589, 0.0107, 0.033], ["O", 0.8446, 0.1204, 0.2221], ["O", 0.2106, 0.9171, 0.7182], ["O", 0.0647, 0.1551, 0.8004], ["O", 0.3447, 0.3329, 0.7933], ["Y", 0.0663, 0.4282, 0.486]]}, "run_times": ["r²SCAN and HSE06 on the channel's crystal in our DFT code (8 atoms): 41 s on 16 vCPUs (AMD EPYC).", "melt, quench and vibrations of the glass with PET-MAD, 6 runs (99 atoms): 1,656 to 3,267 s each on 4 vCPUs (AMD EPYC).", "r²SCAN relaxation of the glass in our DFT code, 6 runs (99 atoms): 288 to 817 s each on 16 vCPUs (AMD EPYC, Intel Xeon).", "levels of the glass in our DFT code, once with HSE06 and twice with dielectric-dependent PBE0, 6 runs (99 atoms): 209 to 540 s each on 16 vCPUs (AMD EPYC, Intel Xeon).", "melt and quench of the insulator on the channel with PET-MAD, 10 runs (227 atoms): 966 to 1,343 s each on 16 vCPUs (AMD EPYC).", "r²SCAN relaxation of the stack in our DFT code, 10 runs (227 atoms): 185 to 435 s each on 16 vCPUs (AMD EPYC, Intel Xeon)."]}